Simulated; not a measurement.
{"formula": "LaIn3", "space_group": "Pm-3m", "property": "sound speeds, the Debye temperature, and rough estimates of the thermal conductivity", "method": {"name": "Christoffel's equation for sound, starting from the crystal as relaxed in PBE", "program": "dft", "run_in": "PBE", "by_quantity": ["Debye temperature, longitudinal speed of sound, transverse speed of sound: PBE, from the elastic constants"], "in_general": "The elastic constants, from strained cells in the ground state's own method, give the speeds and the Debye temperature. Cahill's model gives the conductivity of a glass, and Slack's formula a rough one for the crystal, with no scattering calculated and the anharmonicity guessed from Poisson's ratio. In our test on 51 measured crystals, with r²SCAN's elastic constants, Slack's was typically off by a factor of 2.6, either way. The ground state's own program gives the stresses. Our own scripts fit the elastic constants to them, and apply the published formulas."}, "values": {"longitudinal_sound_speed_of_a_polycrystal_in_km/s": 3.44, "shear_sound_speed_of_a_polycrystal_in_km/s": 1.92, "Debye_mean_of_the_sound_speeds_in_km/s": 2.14, "highest_sound_speed_in_any_direction_in_km/s": 3.51, "lowest_sound_speed_in_any_direction_in_km/s": 1.79, "acoustic_impedance_of_a_polycrystal_in_MRayl": 25.0, "Debye_temperature_from_the_elastic_constants_in_K": 211, "least_lattice_thermal_conductivity_at_300_K_by_Cahill's_model_in_W/(m_K)": 0.43, "lattice_thermal_conductivity_at_300_K_by_Slack's_formula_in_W/(m_K)": null}, "structure": {"cell": {"a": 4.797}, "sites": [["La", "1a", 0, 0, 0], ["In", "3c", 0, 0.5, 0.5]], "relaxed_in": "PBE", "starting_structure": "a calculated one from the Materials Project"}, "notes_on_the_results": {"notes": ["Sound, from the elastic constants by the DFT code's PBE: in a polycrystal 3.44 km/s lengthwise and 1.92 in shear, from a bulk modulus of 50.1 GPa, a shear modulus of 26.9 GPa and a density of 7.27 g/cm³. Its acoustic impedance is 25.0 MRayl.", "The three waves' speeds in km/s are 3.34, 2.02 and 2.02 along a. Over all directions they range from 1.79 to 3.51.", "Debye temperature: 211 K, from a mean speed of 2.14 km/s, which is over the single crystal's directions and weights the slowest waves most.", "Cahill's model gives 0.43 W/(m K) at 300 K for the conductivity that its lattice would have as a glass, which is roughly the least that it could have.", "In PBE it is a metal, whose electrons carry and scatter heat, so Slack's estimate is left out."]}, "run_times": {"this_calculation": ["PBE relaxation in a fixed cell for the elastic constants, 2 runs (4 atoms, 16×16×16 k-mesh, 1 step): 5 to 9 s each on 16 vCPUs."]}}